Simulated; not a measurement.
{"fragment": "Al(CH2CHCH2)(N(CH3)2)2", "formula": "AlC7H17N2", "face": "RhAl(110)", "about": "Part of a network of reactions for the thermal atomic layer deposition of RhAl on itself. The slab was cut from the crystal at rev-vdW-DF2's lattice (a = 2.990 Å), and is 6.4 Å thick, with its lowest 50% of atoms held and Al and Rh outermost. In rev-vdW-DF2 it had the lowest surface energy of 8 endings of 5 low-index faces that aren't polar, each in its smallest cell, at chemical potentials midway between those of the film's equilibria with its two neighbouring solids. In rev-vdW-DF2's tests of this slab with Cl, CO and an adatom, a finer k-mesh than the energies' moved an energy of adsorption by up to 0.04 eV (2.3%), a wider cell (where the site was the same) by 0.009 eV (0.5%), and more held layers by 0.06 eV (3.7%), where the percentages are of those energies' mean size.", "method": "Plane-wave PAW DFT. rev-vdW-DF2 made the structures and vibrations, from starts that learned potentials proposed, and r²SCAN+rVV10, optB88-vdW and RPBE are single points on those structures. optB88-vdW is close kin to rev-vdW-DF2, so their agreement shows little, and RPBE has no dispersion, so it binds large fragments too weakly. A star marks what is adsorbed. Each fragment is alone in its cell on a clean face, where a film that grows is crowded and rough. Energies are electronic, with no zero-point energy unless they say so. The slab is Al56Rh56, with its lowest 56 atoms held, in a cell of 1.77 nm² by 25 Å, with a dipole correction. Its k-mesh is 2×2 shifted for structures and 2×2 shifted for energies, which are extrapolated from a Gaussian smearing of 0.2 eV. Each energy had a search for lower electronic states. rev-vdW-DF2's also tested for a magnet, and the other methods have spin only where it found one. Free molecules and solids were relaxed in rev-vdW-DF2 too, in cells and meshes of their own, and each method has one cutoff for them and the slab. Atoms count as bonded within 1.22 times the sum of their covalent radii plus 0.1 Å, and hollows of different stacking aren't told apart. Wavenumbers are with the slab held still, so by the reduced mass the stretch of a bond to one of its atoms is too low, by up to about half where that atom is much the lighter.", "search": "The learned potential PET-MAD relaxed 112 starts, which were made by docking it at random sites. It then tried 96 changes to the lowest. Another learned potential relaxed 144 more starts. DFT relaxed 4 of the proposed structures.", "known_errors": ["Against 9 binding energies of H, O and small molecules on Ru, Rh and Ir, derived from measurements, the mean absolute error was 0.33 eV (29% of the mean size) in rev-vdW-DF2, 0.49 (43%) in r²SCAN+rVV10, 0.33 (29%) in optB88-vdW and 0.29 (25%) in RPBE. In rev-vdW-DF2, all of them were too strong. RPBE's error is mostly that of NH₃ and two alkanes, which it binds too weakly or not at all. In rev-vdW-DF2, 7 differences between them of over 0.2 eV (0.61 on average) were 25% off, and 100% had the right sign. So rev-vdW-DF2 missed our pass mark (0.2 eV and 25%, with differences under 50% off and 85% right in sign). Trends between faces are barely tested. No measured case had a halogen, a precursor or a large ligand, or was on Mo or a compound.", "In all 26 whole reactions that were checked against tabulated enthalpies (of metal halides, carbonyls and RuO₄), all four methods put the way from the gaseous precursor to the film too far uphill, by a mean 1.6 to 1.9 eV a molecule (47% to 57% of the mean size). Their spread doesn't show this error, and how it's shared among the steps is unknown.", "A random 75 early fragments were searched again, about three times as hard and from another seed. In rev-vdW-DF2 that found a state over 0.1 eV lower (3% of a mean formation energy) in 6 of them, by at most 0.8 eV. The larger ones among them had had about 50 to 65 starts on PET-MAD, where later ones have 112."], "adsorption_energy_eV": {"reaction": "Al(CH2CHCH2)(N(CH3)2)2(g) → Al(CH2CHCH2)(N(CH3)2)2*", "rev-vdW-DF2": -3.21, "r²SCAN+rVV10": -3.49, "optB88-vdW": -3.28, "RPBE": -1.07, "range": "2.42 eV, 88% of their mean size (0.28 eV without RPBE)", "signs": "agree"}, "formation_energy_eV": {"reaction": "Al(solid) + 7 CH4(g) + 2 NH3(g) → Al(CH2CHCH2)(N(CH3)2)2* + 8.5 H2(g)", "rev-vdW-DF2": 3.45, "r²SCAN+rVV10": 4.08, "optB88-vdW": 3.05, "RPBE": 6.88, "range": "3.83 eV, 88% of their mean size (1.03 eV without RPBE)", "signs": "agree"}, "desorption": {"about": "Whole, by detailed balance with an ideal gas, assuming that every collision sticks with no barrier, on 15 sites a nm². It may react sooner. The adsorbate's atoms vibrate harmonically on a rigid slab, with imaginary modes and those under 50 cm⁻¹ raised to that, which understates the entropy of what is loosely bound.", "°C": [200, 300, 400], "rev-vdW-DF2_zero_point_change_on_adsorbing_eV": 0.06, "free_energy_of_adsorption_at_10_Pa_eV": {"rev-vdW-DF2": [-1.47, -1.11, -0.76], "r²SCAN+rVV10": [-1.75, -1.39, -1.04], "optB88-vdW": [-1.54, -1.18, -0.83]}, "log10_rate_constant_per_s": {"rev-vdW-DF2": [-11.8, -6.0, -2.0], "r²SCAN+rVV10": [-14.8, -8.4, -4.0], "optB88-vdW": [-12.6, -6.6, -2.5], "range": [3.0, 2.4, 2.0]}, "unbound_at_this_structure_or_too_weakly_bound_for_a_rate_in": ["RPBE"]}, "in_rev-vdW-DF2": {"bonded": "Al to 2 Al and 1 Rh; C to 1 Rh (×2); N to 1 Al (×2)", "bonds_to_the_slab_Å": {"Al1–Rh(s)": [2.42], "Al1–Al(s)": [2.91, 2.92], "C5–Rh(s)": [2.52], "C7–Rh(s)": [2.29], "N14–Al(s)": [2.08], "N23–Al(s)": [2.08]}, "own_bonds_Å": {"Al1–C2": 2.03, "C2–C5": 1.49, "C5–C7": 1.4, "Al1–N14": 1.99, "C10–N14": 1.48, "N14–C15": 1.48, "Al1–N23": 1.99, "C19–N23": 1.48, "N23–C24": 1.48}, "bader_charge_e": -0.22, "bader_charges_e": {"Al1": 2.25, "C2": -0.57, "C5": -0.06, "C7": -0.14, "C10": 0.29, "N14": -1.47, "C15": 0.29, "C19": 0.3, "N23": -1.47, "C24": 0.29}, "work_function_eV": {"clean": 5.02, "with_it": 4.14}, "d_band_centre_of_the_bonded_atoms_when_clean_eV": -1.62, "largest_move_of_a_slab_atom_Å": 0.46, "wavenumbers_cm-1": "64 73 82 98 116 142 154 173 184 197 202 217 226 250 270 278 297 301 336 338 352 377 392 406 425 489 508 582 635 719 878 880 881 900 932 1018 1020 1022 1033 1074 1078 1089 1094 1135 1138 1191 1199 1201 1231 1351 1379 1382 1397 1406 1410 1414 1422 1432 1433 1436 1447 1450 1457 1470 2883 2888 2892 2892 2902 2939 2944 2952 2953 2965 2971 2971 2984 2989 2997 3018 3050", "poses_and_their_eV_above_it_on_the_structures_mesh": [["Al to 2 Al and 1 Rh; C to 1 Rh (×2); N to 1 Al (×2)", 0.0], ["Al to 2 Al and 1 Rh; N to 1 Al (×2)", 0.31], ["Al to 1 Al and 2 Rh; C to 1 Rh (×2); N to 1 Rh (×2)", 0.35], ["Al to 1 Al and 1 Rh; C to 1 Rh (×2); N to 1 Al", 0.38]], "structure_Å": "Al1 0.00 0.00 2.15; C2 1.50 0.93 3.15; H3 1.09 1.30 4.11; H4 2.24 0.15 3.39; C5 2.19 2.07 2.49; H6 1.68 3.04 2.53; C7 3.56 2.09 2.19; H8 4.10 3.05 2.21; H9 4.16 1.23 2.49; C10 1.37 -2.38 3.19; H11 1.46 -3.48 3.16; H12 1.34 -2.06 4.25; H13 2.27 -1.97 2.72; N14 0.15 -1.96 2.47; C15 -1.00 -2.65 3.08; H16 -0.85 -3.75 3.05; H17 -1.13 -2.35 4.14; H18 -1.92 -2.43 2.53; C19 -2.85 0.21 3.18; H20 -3.09 -0.73 2.66; H21 -3.76 0.84 3.17; H22 -2.59 -0.02 4.23; N23 -1.74 0.91 2.49; C24 -1.54 2.21 3.17; H25 -0.74 2.78 2.68; H26 -1.29 2.07 4.23; H27 -2.46 2.82 3.10; Al(s) -2.10 1.12 0.46; Al(s) 0.30 -2.33 0.43; Rh(s) 0.28 0.23 -0.25; Rh(s) 2.76 1.99 0.04"}, "run_times": ["a search for a fragment's poses with the learned potential PET-MAD (139 atoms): 1,277 s on 16 vCPUs (AMD EPYC).", "relaxations with a learned potential, and not DFT (139 atoms): 39 s on one shared H100.", "rev-vdW-DF2 relaxation of a slab, 5 runs (112 to 139 atoms): 67 to 912 s each on 16 vCPUs (AMD EPYC, Intel Xeon).", "rev-vdW-DF2 single point on a slab, with a search for lower electronic states, 3 runs (112 to 139 atoms): 44 to 496 s each on 16 vCPUs (AMD EPYC).", "r²SCAN+rVV10 single point on a slab, with a search for lower electronic states, 2 runs (112 to 139 atoms): 207 to 219 s each on 16 vCPUs (AMD EPYC, Intel Xeon).", "optB88-vdW single point on a slab, with a search for lower electronic states, 2 runs (112 to 139 atoms): 51 to 58 s each on 16 vCPUs (AMD EPYC).", "RPBE single point on a slab, with a search for lower electronic states, 2 runs (112 to 139 atoms): 45 to 64 s each on 16 vCPUs (AMD EPYC).", "rev-vdW-DF2 force constants of an adsorbate by finite differences in the DFT code, 5 runs (139 atoms): 795 to 1,990 s each on 16 vCPUs (AMD EPYC, Intel Xeon)."]}